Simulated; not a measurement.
{"material": "amorphous Ge₂₄Sn₁₁Se₃₈Te₂₇", "nominal_atomic_percent": {"Ge": 24.0, "Se": 38.0, "Sn": 11.0, "Te": 27.0}, "how_its_cells_were_made": "A learned potential (a NEP) cooled 6 melts of about 100 atoms (starting temperature 1200 K) at 0.7 K/ps, under 0.3 GPa, and another, PET-MAD, annealed them. VASP, in r²SCAN+rVV10 without spin, then relaxed each glass's atoms and volume at 0 K. The melts were cooled under a load, which was chosen to bring six trial glasses near their measured densities. So fast a quench leaves more disorder than a real glass has, and the composition may really crystallise or unmix.", "cell": "Number 4 of 6. One cell's values scatter about the glass's.", "atoms_in_the_cell": {"Ge": 24, "Se": 38, "Sn": 11, "Te": 27}, "structure": {"method": "A learned potential's quench, last relaxed in r²SCAN+rVV10 by our DFT code.", "cubic_cell_side_angstrom": 14.608, "positions_angstrom": {"Ge": [[13.48, 11.75, 8.11], [6.58, 10.11, 2.3], [7.61, 1.24, 12.45], [4.09, 7.97, 0.9], [3.58, 7.31, 8.64], [1.13, 9.36, 7.06], [10.21, 4.26, 0.95], [5.37, 7.39, 12.0], [9.39, 7.21, 3.84], [12.88, 5.38, 2.93], [11.29, 4.16, 5.89], [8.92, 9.06, 11.17], [13.54, 2.32, 10.82], [7.11, 3.28, 2.19], [4.77, 0.63, 6.25], [12.66, 8.97, 11.54], [11.02, 2.83, 12.59], [6.1, 4.63, 9.8], [13.84, 13.12, 1.43], [4.91, 1.44, 13.92], [1.7, 6.36, 2.9], [9.61, 11.23, 3.83], [8.24, 2.19, 4.98], [12.3, 13.61, 4.13]], "Se": [[7.82, 4.92, 0.69], [3.64, 5.07, 9.4], [9.55, 1.44, 13.85], [4.68, 8.8, 10.17], [2.95, 12.17, 13.4], [1.22, 7.61, 8.71], [10.68, 9.68, 12.7], [9.85, 2.4, 6.67], [10.82, 9.32, 4.4], [2.24, 8.91, 5.07], [5.81, 2.27, 8.9], [11.95, 3.35, 3.77], [13.35, 9.7, 6.92], [2.36, 11.13, 8.06], [7.2, 0.16, 5.67], [8.49, 9.42, 1.03], [13.72, 11.47, 14.39], [10.77, 5.1, 13.21], [0.45, 4.0, 10.43], [11.81, 14.32, 1.88], [10.59, 6.4, 5.88], [14.02, 8.34, 13.36], [6.09, 3.08, 12.64], [5.16, 9.12, 13.68], [1.94, 8.98, 0.91], [1.04, 14.59, 1.16], [7.29, 11.07, 4.39], [11.02, 6.53, 1.89], [11.22, 2.68, 10.26], [2.97, 4.55, 4.18], [10.16, 13.19, 5.01], [6.39, 14.19, 13.63], [5.39, 11.7, 1.06], [8.83, 1.68, 2.71], [14.26, 0.32, 9.82], [13.19, 2.06, 13.23], [12.86, 4.03, 7.62], [5.3, 8.24, 2.95]], "Sn": [[1.0, 13.93, 13.16], [2.24, 9.45, 12.78], [4.2, 11.02, 6.04], [13.68, 5.62, 12.47], [4.46, 3.61, 6.8], [12.4, 9.78, 1.59], [0.59, 4.92, 6.62], [3.3, 1.53, 9.89], [6.25, 13.89, 3.04], [2.63, 11.71, 1.48], [12.86, 13.48, 11.67]], "Te": [[8.16, 0.18, 10.17], [2.55, 1.82, 12.84], [0.63, 13.23, 6.81], [7.03, 6.15, 7.7], [13.43, 0.57, 5.85], [7.94, 6.77, 12.03], [5.43, 13.24, 7.99], [0.16, 4.71, 1.32], [3.97, 13.42, 10.32], [11.32, 13.16, 8.66], [10.02, 8.99, 8.77], [9.23, 11.45, 7.97], [3.37, 5.71, 12.5], [13.93, 11.59, 3.58], [1.88, 2.09, 7.21], [9.86, 11.64, 1.23], [3.94, 5.44, 0.59], [14.23, 11.04, 10.59], [7.14, 10.96, 11.32], [4.78, 2.02, 1.89], [3.59, 13.54, 4.4], [6.89, 4.37, 4.56], [1.12, 2.78, 4.48], [14.12, 7.01, 4.48], [12.44, 6.92, 10.05], [9.08, 12.82, 11.9], [4.86, 7.34, 6.4]]}}, "density": {"method": "The volume that VASP's r²SCAN+rVV10 gave after the learned potential's quench.", "known_error": "It was about 4% under the measured density in 32 chalcogenide glasses and films.", "g_per_cm3": 5.06}, "thermal_conductivity": {"method": "Calculated by the harmonic theory of Allen and Feldman, in r²SCAN+rVV10 without spin, by our plane-wave PAW DFT code. That relaxed the cell's atoms again at its volume, to 0.003 eV/Å, and found its force constants by perturbation theory, at 300 eV and Γ. They were interpolated to 4×4×4 wavevectors, with the long-ranged forces of the Born charges. A mode's diffusivity sums its couplings to the others by the heat flux, and we gave that sum's delta function a Gaussian's standard deviation of 0.34 meV, which is four spacings of the lower half of the modes. The modes have Bose–Einstein statistics, and the structure is frozen at every temperature. Anharmonicity, the long free paths of sound waves, any electrons' heat and a film's interfaces are left out.", "known_error": "It usually reads low, and it failed its check on changes. For about 35 chalcogenide glasses and films at room temperature, it gave a median of about 0.75 of the measured value, and 0.6 to 1.15 for eight in ten. Most bulk selenides read about 0.7, as did Ge₂Sb₂Te₅, the best-measured film, while one laboratory's films and two Te-rich glasses mostly read high. It followed the changes among bulk Ge–Ga–Se glasses, but among like tellurides it did worse than assuming none. Other temperatures are unchecked, and many such glasses soften or crystallise below 600 K.", "at_300_k_w_per_m_k": 0.137, "along_x_y_and_z_at_300_k_w_per_m_k": [0.147, 0.131, 0.132], "by_temperature_w_per_m_k": {"100 K": 0.127, "150 K": 0.133, "200 K": 0.135, "250 K": 0.136, "300 K": 0.137, "400 K": 0.137, "500 K": 0.138, "600 K": 0.138}}, "dielectric_response": {"method": "Perturbation theory in r²SCAN+rVV10 by our DFT code, on one shifted k-point, with the ions' part from the harmonic modes at Γ. One soft mode can dominate that part in a cell.", "known_error": "These weren't checked against measurements, and defect levels in a quenched cell's gap can inflate them. In 99 chalcogenide cells the electronic constant was a median 6% above that of a method in VASP, and the static one 9%.", "electronic_dielectric_constant": 10.8, "static_dielectric_constant": 22.1, "mean_born_charges_e": {"Ge": 2.34, "Se": -1.88, "Sn": 3.13, "Te": -0.71}}, "run_times": ["r²SCAN+rVV10 relaxation, perturbation theory with a field and Allen–Feldman sums in our DFT code (100 atoms): 1,075 s on 16 vCPUs (AMD EPYC)."]}